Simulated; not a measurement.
{"formula": "TaCoP", "space_group": "P2_1/m", "property": "electric field gradients and quadrupole couplings", "method": {"name": "r²SCAN", "program": "dft", "known_error": "In our tests on 74 crystals, none a known magnet or with a U, 83 quadrupole couplings lay typically 10% from the measured ones, but small ones can be far off, and in four salts with nearly degenerate d orbitals Fe's Mössbauer splittings were mostly 1.6 to 3 times too large."}, "notes": ["The gradients are for atoms at rest. Vzz is the tensor's principal value of largest size. A coupling is the size of eQVzz/h, for the isotope's tabulated quadrupole moment Q (Stone, IAEA, INDC(NDS)-0833, 2021). A site's number counts its element's sites in the structure's order.", "Spin–orbit coupling is left out, which can move the gradients at and beside Ta. In our tests it moved some heavy elements' by next to nothing, and Bi's in Bi₂Se₃ by over half.", "The gradients are those of the magnetic state, whose order, uneven filling of the orbitals or slight distortion can give a site a gradient or an asymmetry that the structure's symmetry forbids. Where it makes a site's atoms differ, the largest is given. An NQR line leaves out the hyperfine field of that order, which would split it.", "The remaining notes are on the crystal's structure and ground state.", "r²SCAN puts the magnetic metals Cr, Fe and Co too low in energy beside many of their compounds, so one that has been made can seem unstable, most of all where that element is among its competing phases."], "caution": "Some of these results are doubtful; see the notes after them.", "values": {"sites": {"Ta1": {"Vzz_1e21_V_per_m2": 8.17, "asymmetry": 0.83, "isotope": "181Ta", "quadrupole_coupling_size_MHz": 626, "highest_NQR_line_MHz": 124}, "Ta2": {"Vzz_1e21_V_per_m2": -12.3, "asymmetry": 0.13, "isotope": "181Ta", "quadrupole_coupling_size_MHz": 943, "highest_NQR_line_MHz": 202}, "Ta3": {"Vzz_1e21_V_per_m2": -18.5, "asymmetry": 0.2, "isotope": "181Ta", "quadrupole_coupling_size_MHz": 1416, "highest_NQR_line_MHz": 302}, "Co1": {"Vzz_1e21_V_per_m2": 2.04, "asymmetry": 0.19, "Vzz_axis": "at 39° to its shortest bond (to P)", "isotope": "59Co", "quadrupole_coupling_size_MHz": 20.7, "highest_NQR_line_MHz": 4.41}, "Co2": {"Vzz_1e21_V_per_m2": 2.71, "asymmetry": 0.14, "Vzz_axis": "at 73° to its shortest bond (to P)", "isotope": "59Co", "quadrupole_coupling_size_MHz": 27.6, "highest_NQR_line_MHz": 5.89}, "Co3": {"Vzz_1e21_V_per_m2": 1.63, "asymmetry": 0.28, "Vzz_axis": "towards a neighbouring P", "isotope": "59Co", "quadrupole_coupling_size_MHz": 16.5, "highest_NQR_line_MHz": 3.52}, "P1": {"Vzz_1e21_V_per_m2": 2.54, "asymmetry": 0.03}, "P2": {"Vzz_1e21_V_per_m2": -3.12, "asymmetry": 0.34}, "P3": {"Vzz_1e21_V_per_m2": 0.38, "asymmetry": 0.7}}}, "structure": {"cell": {"a": 6.041, "b": 3.59, "c": 10.394, "beta": 90.39}, "sites": [["Ta", "2e", 0.026, 0.25, 0.1155], ["Ta", "2e", 0.1482, 0.25, 0.4225], ["Ta", "2e", 0.5274, 0.25, 0.2116], ["Co", "2e", 0.1339, 0.25, 0.704], ["Co", "2e", 0.5126, 0.25, 0.5872], ["Co", "2e", 0.6461, 0.25, 0.9562], ["P", "2e", 0.275, 0.25, 0.9183], ["P", "2e", 0.7264, 0.25, 0.4129], ["P", "2e", 0.7717, 0.25, 0.7484]], "relaxed_in": "r²SCAN", "starting_structure": "a calculated one from the Alexandria database"}, "ground_state": {"method": "r²SCAN", "program": "dft", "energy_above_hull_meV_per_atom": 40, "magnetic_order": "ferromagnetic", "kind_of_order_is_decided_in_this_method": false}, "notes_on_the_results": {"notes": ["By Löwdin's projections, Co1's d orbitals hold 8.02 electrons, and dxy + dx²−y² − (dxz + dyz)/2 − dz² is +0.05, with z along the axis of Vzz; Co2's d orbitals hold 8.03 electrons, and dxy + dx²−y² − (dxz + dyz)/2 − dz² is +0.07, with z along the axis of Vzz; Co3's d orbitals hold 8.04 electrons, and dxy + dx²−y² − (dxz + dyz)/2 − dz² is +0.05, with z along the axis of Vzz. These counts move charge from anions to cations, so they compare only between sites with like neighbours, and to about 0.03 electron. A positive imbalance makes Vzz more positive, but uneven p orbitals, which aren't counted, often outweigh it.", "At Ta1, Ta2, Ta3, P1, P2 and P3, a coarser mesh of k-points may change the gradient by up to a quarter, or by 0.04 × 10²¹ V/m² where it is small.", "Where the asymmetry is near 1, Vzz's sign and axis say little.", "The remaining notes are on the crystal's structure and ground state.", "The crystal lies 40 meV per atom above another structure of this formula, one from the Materials Project in space group Pnma.", "The magnetic order is undecided, since the lowest states are too close to rank with confidence. DFT often gives a metal weak moments that the real one lacks, so this one's may not be real."]}, "run_times": {"this_property": ["r²SCAN single point with electric field gradients, 2 runs (18 atoms, spin-polarised): 3.1 min (392 k-points) and 9.8 min (810 k-points) on 16 vCPUs (Intel Xeon).", "r²SCAN single point (18 atoms, 392 k-points, spin-polarised): 3.1 min on 16 vCPUs (Intel Xeon).", "Together these used 4.3 vCPU-hours."]}}